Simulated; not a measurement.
{"formula": "Ca3Pt2Sn4", "space_group": "C2/m", "property": "orbital make-up of the electronic states", "method": {"name": "r²SCAN, with Löwdin's projections of the states", "program": "our DFT code", "known_error": "In our tests on 61 crystals, our DFT code and VASP agreed within 0.05 eV on a centre and 1 point on a share nine times in ten, but another choice of orbitals often changes a share by 10 to 60% of itself, and typically moves a centre by 0.1 eV, or by 0.3 for an early metal's d and 0.7 for a metal's p."}, "notes": ["Our DFT code projects the states on free atoms' orbitals, made orthogonal by Löwdin's method, and our own script averages over energy, so counts and shares are approximate.", "A shell's centre is the mean energy of the middle 80% of its filled states, over all its element's atoms, and its marks are the means around their 10% and 90% points. Its count includes its share of the bonds, so a formally empty shell has one too.", "Energies are from the Fermi level, and states are counted down to −12 eV, or −17 for Sn 5s and Sn 5p. A shell may have gaps between its marks, so its centre is a mean and needn't be a level. Weight in a distant band can pull a mark far out, and the centre too.", "Densities of states are of both spins, and are converged to about 5%, except beside narrow peaks and in dips. Those at the Fermi level are averaged over about 0.1 eV, so beside a steep edge they take in its tail.", "The rest of the states lies in shells that aren't named, such as most elements' outer s, or in no orbital, as between the atoms. Most metals' empty p shells aren't projected on, so their neighbours' counts and shares take in part of that weight.", "The empty d shell of Ca is projected on for the shares, and not for the counts.", "The d shell of Ca is wide enough to take in part of the neighbours' states, so its weight at the Fermi level can be too high.", "These states are calculated without spin–orbit coupling, which would split Pt 5d and Sn 5p."], "structure": {"cell": {"a": 11.034, "b": 4.752, "c": 9.063, "beta": 107.72}, "sites": [["Ca", "2a", 0, 0, 0], ["Ca", "4i", 0.3745, 0, 0.3133], ["Pt", "4i", 0.3389, 0, 0.669], ["Sn", "4i", 0.1105, 0, 0.4238], ["Sn", "4i", 0.2873, 0, 0.9305]], "relaxed_in": "r²SCAN", "starting_structure": "a calculated one from the Alexandria database"}, "values": {"filled_shells": {"Pt 5d": {"electrons_per_atom": 9.2, "centre_eV": -3.36, "lower_mark_eV": -4.6, "upper_mark_eV": -1.9}, "Sn 5s": {"electrons_per_atom": 1.6, "centre_eV": -7.55, "lower_mark_eV": -9.5, "upper_mark_eV": -2.3}, "Sn 5p": {"electrons_per_atom": 3.2, "centre_eV": -2.75, "lower_mark_eV": -5.8, "upper_mark_eV": -0.6}}, "states_at_the_fermi_level_per_eV_per_atom": 0.38, "mean_states_per_eV_per_atom_in_ranges_from_the_fermi_level": {"−1.5 to 0 eV": 0.48, "−0.3 to 0 eV": 0.42, "0 to 0.3 eV": 0.37, "0 to 1.5 eV": 0.38}, "shares_at_the_fermi_level_percent": {"Sn 5p": 45, "Ca 3d": 28, "Pt 5d": 13, "Sn 5s": 4, "the rest": 10}, "states_at_the_fermi_level_per_eV_per_atom_of_its_element": {"Ca 3d": 0.32, "Pt 5d": 0.23, "Sn 5s": 0.033, "Sn 5p": 0.39}}, "ground_state": {"method": "r²SCAN", "program": "our DFT code", "energy_above_hull_meV_per_atom": 46, "magnetic_order": "none"}, "notes_on_the_results": {"notes": ["Within 1.5 eV of the Fermi level the density of states, per eV and atom and averaged over about 0.1 eV, is highest (0.63) at −1.00 eV. Within 1.5 eV of the Fermi level it is lowest (0.29) at +0.40 eV."]}, "run_times": {"this_property": ["Our DFT code, r²SCAN single point with density of states, 2 runs (9 atoms, 256 k-points, 1,800-point k-mesh for the density of states): 40 to 45 s each on 16 vCPUs (AMD EPYC).", "Of these, the runs added for the analysis of the shells (methods run: r²SCAN) used 12 vCPU-minutes.", "Of these, the runs added for the analysis of the Fermi level (methods run: r²SCAN) used 11 vCPU-minutes.", "A calculation may also rest on runs that weren't added for it."]}}